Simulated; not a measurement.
{"material": "amorphous Ge₅₀S₂₅Se₂₅", "nominal_atomic_percent": {"Ge": 50.0, "S": 25.0, "Se": 25.0}, "how_its_cells_were_made": "A learned potential (a NEP) cooled 6 melts of about 100 atoms (starting temperature 1200 K) at 0.7 K/ps, under 0.3 GPa, and another, PET-MAD, annealed them. VASP, in r²SCAN+rVV10 without spin, then relaxed each glass's atoms and volume at 0 K. The melts were cooled under a load, which was chosen to bring six trial glasses near their measured densities. So fast a quench leaves more disorder than a real glass has, and the composition may really crystallise or unmix.", "cells": 6, "density": {"method": "The volume that VASP's r²SCAN+rVV10 gave after the learned potential's quench.", "known_error": "It was about 4% under the measured density in 32 chalcogenide glasses and films.", "g_per_cm3": 4.23}, "thermal_conductivity": {"method": "Calculated by the harmonic theory of Allen and Feldman, in r²SCAN+rVV10 without spin, by our plane-wave PAW DFT code. That relaxed each cell's atoms again at its volume, to 0.003 eV/Å, and found its force constants by perturbation theory, at 300 eV and Γ. They were interpolated to 4×4×4 wavevectors, with the long-ranged forces of the Born charges. Those forces are left out in cell 4, where the filled and empty levels at that k-point, which may be a defect's, lie within 0.5 eV, and the levels there are smeared by 0.05 eV. A mode's diffusivity sums its couplings to the others by the heat flux, and we gave that sum's delta function a Gaussian's standard deviation of 0.49 to 0.5 meV, which is four spacings of the lower half of the modes. The modes have Bose–Einstein statistics, and the structure is frozen at every temperature. Anharmonicity, the long free paths of sound waves, any electrons' heat and a film's interfaces are left out.", "known_error": "It usually reads low, and it failed its check on changes. For about 35 chalcogenide glasses and films at room temperature, it gave a median of about 0.75 of the measured value, and 0.6 to 1.15 for eight in ten. Most bulk selenides read about 0.7, as did Ge₂Sb₂Te₅, the best-measured film, while one laboratory's films and two Te-rich glasses mostly read high. It followed the changes among bulk Ge–Ga–Se glasses, but among like tellurides it did worse than assuming none. Other temperatures are unchecked, and many such glasses soften or crystallise below 600 K.", "numerical_tests": "In tests on about ten chalcogenide cells, another k-point moved the value at 300 K by up to 4%, and the recommended 500 eV by about 1% at most. Leaving out the Born charges' forces lowered it by 2 to 6%. VASP's force constants, with our own sum, gave 7% more in one cell. Twice the atoms moved GeSe₂'s by −1 ± 3%.", "at_300_k_w_per_m_k": 0.225, "its_standard_error_over_the_cells": 0.004, "by_cell_at_300_k_w_per_m_k": {"1": 0.221, "2": 0.232, "3": 0.238, "4": 0.215, "5": 0.224, "6": 0.219}, "thermal_diffusivity_at_300_k_mm2_per_s": 0.147, "by_temperature_w_per_m_k": {"100 K": 0.192, "150 K": 0.21, "200 K": 0.218, "250 K": 0.222, "300 K": 0.225, "400 K": 0.227, "500 K": 0.228, "600 K": 0.229}}, "minimum_thermal_conductivity": {"method": "Cahill and Pohl's formula, for comparison, with the speeds of sound from Voigt's averages of VASP's r²SCAN+rVV10 elastic constants. For those a learned potential proposed how the ions follow a strain.", "known_error": "It reads high. For about 35 chalcogenides, the value at 300 K was a median 1.3 times the measured one, and 1.1 to 2.1 for eight in ten. Such cells' Young's moduli average about 14% under the measured ones, so the speeds are probably a little low.", "longitudinal_and_transverse_speeds_km_per_s": [3.12, 1.76], "at_300_k_w_per_m_k": 0.42, "at_high_temperature_w_per_m_k": 0.43}, "thermodynamics": {"method": "Our harmonic sums over the same r²SCAN+rVV10 modes of our DFT code, at constant volume.", "known_error": "They weren't checked against measurements. They leave out anharmonicity, expansion, the glass transition and the configurational entropy.", "heat_capacity_j_per_g_k": {"100 K": 0.245, "150 K": 0.304, "200 K": 0.335, "250 K": 0.352, "300 K": 0.363, "400 K": 0.374, "500 K": 0.379, "600 K": 0.382}, "vibrational_entropy_at_300_k_j_per_k_and_mole_of_atoms": 36.2, "zero_point_energy_mev_per_atom": 31.7}, "vibrations": {"method": "Our sums over the same harmonic r²SCAN+rVV10 modes and Allen–Feldman diffusivities of our DFT code, with the cells pooled. A participation ratio is 1 where all atoms share a mode's energy equally.", "known_error": "They weren't checked against measurements. In four cells of various glasses, VASP's wavenumbers agreed within about 5 cm⁻¹ (root mean square). So small a cell describes the lowest band poorly, and overstates a localised mode's participation ratio.", "columns": ["per cent of the modes", "their mean diffusivity in mm²/s", "per cent of the conductivity at 300 K", "their mean participation ratio at Γ", "per cent of the infrared intensity at Γ, by the Born charges of cells 1, 2, 3, 5 and 6"], "by_wavenumber_per_cm": {"0 to 50": [9.2, 0.424, 28.5, 0.4, 1.3], "50 to 100": [23.2, 0.237, 39.9, 0.46, 5.8], "100 to 150": [17.7, 0.131, 16.5, 0.38, 11.4], "150 to 200": [11.9, 0.071, 5.9, 0.24, 13.3], "200 to 250": [12.7, 0.049, 4.1, 0.19, 16.1], "250 to 300": [12.9, 0.043, 3.6, 0.15, 21.1], "300 to 350": [6.5, 0.027, 1.1, 0.07, 17.9], "350 to 400": [5.0, 0.017, 0.5, 0.05, 11.9], "400 to 450": [0.8, 0.006, 0.0, 0.03, 1.3]}}, "dielectric_response": {"method": "Perturbation theory in r²SCAN+rVV10 by our DFT code, on one shifted k-point, with the ions' part from the harmonic modes at Γ. One soft mode can dominate that part in a cell, so these are medians over cells 1, 2, 3, 5 and 6.", "known_error": "These weren't checked against measurements, and defect levels in a quenched cell's gap can inflate them. In 99 chalcogenide cells the electronic constant was a median 6% above that of a method in VASP, and the static one 9%. In cells 1, 2, 5 and 6, the program warned that the k-points may be too few for this response.", "electronic_dielectric_constant": 10.2, "static_dielectric_constant": 18.6, "mean_born_charges_e": {"Ge": 2.0, "S": -2.14, "Se": -1.86}}, "run_times": ["r²SCAN+rVV10 relaxation, perturbation theory with a field and Allen–Feldman sums in our DFT code, 5 runs (100 atoms): 719 to 1,039 s each on 16 vCPUs (AMD EPYC).", "r²SCAN+rVV10 relaxation, perturbation theory and Allen–Feldman sums in our DFT code (100 atoms): 697 s on 16 vCPUs (AMD EPYC)."]}